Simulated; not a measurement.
{"formula": "CaFeP", "space_group": "P4/nmm", "property": "orbital make-up of the electronic states", "method": {"name": "r²SCAN+rVV10, with Löwdin's projections of the states", "program": "our DFT code", "known_error": "In our tests on 61 crystals, our DFT code and VASP agreed within 0.05 eV on a centre and 1 point on a share nine times in ten, but another choice of orbitals often changes a share by 10 to 60% of itself, and typically moves a centre by 0.1 eV, or by 0.3 for an early metal's d and 0.7 for a metal's p."}, "notes": ["Our DFT code projects the states on free atoms' orbitals, made orthogonal by Löwdin's method, and our own script averages over energy, so counts and shares are approximate.", "A shell's centre is the mean energy of the middle 80% of its filled states, over all its element's atoms, and its marks are the means around their 10% and 90% points. Its count includes its share of the bonds, so a formally empty shell has one too.", "Energies are from the Fermi level, and states are counted down to −12 eV, or −17 for P 3p. A shell may have gaps between its marks, so its centre is a mean and needn't be a level. Weight in a distant band can pull a mark far out, and the centre too.", "Densities of states are of both spins, and are converged to about 5%, except beside narrow peaks and in dips. Those at the Fermi level are averaged over about 0.1 eV, so beside a steep edge they take in its tail.", "The rest of the states lies in shells that aren't named, such as most elements' outer s, or in no orbital, as between the atoms. Most metals' empty p shells aren't projected on, so their neighbours' counts and shares take in part of that weight.", "The empty d shell of Ca is projected on for the shares, and not for the counts.", "The d shell of Ca is wide enough to take in part of the neighbours' states, so its weight at the Fermi level can be too high.", "The remaining notes are on the crystal's structure and ground state.", "r²SCAN puts the magnetic metals Cr, Fe and Co too low in energy beside many of their compounds, so one that has been made can seem unstable, most of all where that element is among its competing phases.", "In square sheets of Fe in tetrahedra, r²SCAN gives moments that are too large, and often a gap. Real crystals with such sheets are mostly metals, with smaller moments or, as in FeSe and LiFeAs, no magnetic order.", "r²SCAN+rVV10 can give a metal moments that are too large, or that the real one lacks, and can choose the wrong order."], "caution": "The crystal's structure or ground state is in some doubt; see the notes after the results.", "values": {"filled_shells": {"Fe 3d": {"electrons_per_atom": 6.8, "centre_eV": -3.03, "lower_mark_eV": -5.1, "upper_mark_eV": -1.1}, "P 3p": {"electrons_per_atom": 4.6, "centre_eV": -3.97, "lower_mark_eV": -5.8, "upper_mark_eV": -1.5}}, "states_at_the_fermi_level_per_eV_per_atom": 0.11, "mean_states_per_eV_per_atom_in_ranges_from_the_fermi_level": {"−1.5 to 0 eV": 0.59, "−0.3 to 0 eV": 0.064, "0 to 0.3 eV": 0.45, "0 to 1.5 eV": 0.8}, "shares_at_the_fermi_level_percent": {"Fe 3d": 55, "Ca 3d": 25, "P 3p": 13, "the rest": 7}, "states_at_the_fermi_level_per_eV_per_atom_of_its_element": {"Ca 3d": 0.085, "Fe 3d": 0.19, "P 3p": 0.043}}, "structure": {"origin_choice": 2, "cell": {"a": 3.858, "c": 7.102}, "sites": [["Ca", "2c", 0.25, 0.25, 0.3353], ["Fe", "2a", 0.75, 0.25, 0], ["P", "2c", 0.25, 0.25, 0.784]], "relaxed_in": "r²SCAN+rVV10", "starting_structure": "a calculated one from the Alexandria database"}, "ground_state": {"method": "r²SCAN+rVV10", "program": "our DFT code", "energy_above_hull_meV_per_atom": 94, "magnetic_order": "ferromagnetic", "kind_of_order_is_decided_in_this_method": false}, "notes_on_the_results": {"notes": ["Within 1.5 eV of the Fermi level the density of states, per eV and atom and averaged over about 0.1 eV, is highest (1.61) at −1.15 eV. It stays above half of that from −1.48 to −0.98 eV. Within 1.5 eV of the Fermi level it is lowest (0.057) at −0.15 eV.", "The remaining notes are on the crystal's structure and ground state.", "The crystal's relaxation moved far from the starting structure.", "The crystal's strongest bonds, judged by their lengths, formed layers before its relaxation, and now form a three-dimensional network.", "The magnetic order is undecided, since the lowest states are too close to rank with confidence."]}, "run_times": {"this_property": ["Our DFT code, r²SCAN+rVV10 single point with density of states, 2 runs (6 atoms, 405 k-points, 2,890-point k-mesh for the density of states, spin-polarised): 18 to 22 s each on 16 vCPUs (AMD EPYC).", "Of these, the runs added for the analysis of the shells (methods run: r²SCAN+rVV10) used 4.8 vCPU-minutes.", "Of these, the runs added for the analysis of the Fermi level (methods run: r²SCAN+rVV10) used 5.9 vCPU-minutes.", "A calculation may also rest on runs that weren't added for it."]}}